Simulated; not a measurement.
{"formula": "Zr3O3N2", "space_group": "Cm", "property": "point defect", "of": {"defect": "interstitial Zr"}, "method": {"name": "HSE06 supercell at one k-point, with the atoms held where r²SCAN left them after a search in PBEsol, and corrected for its size", "program": "VASP 6.6.1, with our DFT code for the band gap and the permittivities, and pydefect 0.10.1 for the correction"}, "notes": ["Charges from +4 to +2 were calculated, in a supercell of 80 atoms whose images lie 10.6 Å apart. There, at one mean-value k-point, away from Γ, VASP relaxed seven defect structures with PBEsol, and then, with r²SCAN, the best at each charge that the defect held. A relaxation stops, often at its first step in the second functional, once it is predicted to gain under 4 meV more in the first or 8 meV in the second, and that gain is counted. One that runs out of steps may have up to 50 meV left. The size correction (after Kumagai and Oba) uses a static permittivity of 13 to 25 by axis.", "Where Zr has a partly filled d or f shell, its levels are less sure, since its structures and spins come from semilocal functionals, and a hybrid too can misplace such a shell.", "Each charge's spin was chosen at a k-point that splits degenerate levels, and in PBEsol unless another came close there, so a higher one may be the true one. Only its likeliest places were calculated, so a lower one may have been missed. Only the nearest neighbours are listed, so longer bonds may be left out.", "The remaining notes are on the crystal's structure and ground state.", "The gap in r²SCAN is typically 20 to 30% too narrow, by our tests."], "caution": "Some of these results are doubtful; see the notes after them.", "values": {"host_band_gap_eV": 3.88, "stable_charges": null, "transition_levels": [{"charges": "+4/+3", "above_valence_band_eV": 2.35, "below_conduction_band_eV": 1.53}, {"charges": "+3/+2", "above_valence_band_eV": 2.63, "below_conduction_band_eV": 1.25}, {"charges": "+2/+1", "above_valence_band_eV": null, "below_conduction_band_eV": null}, {"charges": "+1/0", "above_valence_band_eV": null, "below_conduction_band_eV": null}]}, "structure": {"cell": {"a": 10.599, "b": 4.053, "c": 10.655, "beta": 90.39}, "sites": [["Zr", "2a", 0, 0, 0], ["Zr", "2a", 0.0025, 0, 0.3707], ["Zr", "2a", 0.0473, 0, 0.6823], ["Zr", "2a", 0.665, 0, 0.1903], ["Zr", "2a", 0.7147, 0, 0.4939], ["Zr", "2a", 0.7173, 0, 0.8711], ["O", "2a", 0.5504, 0, 0.0058], ["O", "2a", 0.6104, 0, 0.6866], ["O", "2a", 0.8093, 0, 0.046], ["O", "2a", 0.8124, 0, 0.3187], ["O", "2a", 0.8975, 0, 0.8155], ["O", "2a", 0.9018, 0, 0.5503], ["N", "2a", 0.0934, 0, 0.1785], ["N", "2a", 0.1531, 0, 0.8607], ["N", "2a", 0.1578, 0, 0.516], ["N", "2a", 0.5596, 0, 0.3595]], "relaxed_in": "r²SCAN", "starting_structure": "a calculated one from the Materials Project"}, "ground_state": {"method": "r²SCAN", "program": "our DFT code", "energy_above_hull_meV_per_atom": 3, "magnetic_order": "none"}, "notes_on_the_results": {"notes": ["VASP then ran HSE06 on three of the defect's structures and on the perfect cell, with the atoms held. Those are the states that were stable in r²SCAN or might become so, with any other spin that lay lowest in PBEsol but that neither of the two could hold, and the hybrid hasn't tested any other charge. The valence-band top is the perfect cell's highest level, moved by r²SCAN's step from its k-point to the true top, and the gap of 3.9 eV is HSE06's by our DFT code.", "As the Fermi level rises through the gap, the defect's charge seems to go from +4 to +3, then +2, then +1, then 0. (+4/+3) lies 2.35 eV above the valence-band top and 1.53 eV below the conduction-band bottom. (+3/+2) lies 2.63 eV above the valence-band top and 1.25 eV below the conduction-band bottom. (+2/+1) isn't settled: at a charge of +1, its electron might trap itself in so polar a crystal, and no distortion that would trap it was calculated. (+1/0) isn't settled: at a charge of +1, its electron might trap itself in so polar a crystal, and no distortion that would trap it was calculated. It isn't known whether the defect can turn negative.", "Counting from the valence-band top, the study from r²SCAN's energies, in the same gap, has (+4/+3) at 2.32 eV; (+3/+2) at 2.59 eV; (+2/+1) not settled; (+1/0) not settled. Not all of that study's levels are settled.", "At a charge of +4, it has 2 N at 2.08 to 2.54 Å and 4 O at 2.13 to 2.21 Å. At a charge of +3, with one unpaired electron and 56% of the atoms' spin on one Zr, it has 2 N at 2.21 to 2.54 Å and 5 O at 2.22 to 2.68 Å. At a charge of +2, it has 5 O at 2.25 to 2.53 Å and 2 N at 2.33 to 2.59 Å.", "HSE06 often makes so wide a gap too narrow, by a few tenths of an eV or, in the widest, by over 2 eV, so levels may lie further from one edge or both than is given, and one just inside the true gap may be missed."], "on_the_method": {"known_error": "This sort of defect wasn't checked systematically, but donors' levels deeper than 0.1 eV were 0.3 eV from measured ones on average, and anion vacancies' 0.5 eV."}}, "run_times": {"this_property": ["Our DFT code, r²SCAN single point (16 atoms, 48 k-points): 8 s on 4 vCPUs (AMD EPYC).", "Our DFT code, HSE06 single point with band energies (16 atoms, 24 k-points, bands at 4 k-points): 72 s on 16 vCPUs (AMD EPYC).", "Our DFT code, r²SCAN single point with band energies (16 atoms, 98 k-points, bands at 4 k-points): 15 s on 4 vCPUs (AMD EPYC).", "Our DFT code, r²SCAN DFPT Γ-point phonons, permittivity and Born charges with their ground state (16 atoms, 48 k-points, further k-points of its own for the field's response): 48 s on 16 vCPUs (AMD EPYC).", "pydefect, finite-size charge corrections, 13 runs: 2 to 3 s each on 4 vCPUs (AMD EPYC), summing to 31 s.", "Its runs, timed or not, include those on the perfect crystal, and the semilocal search for the defect's structures."]}}